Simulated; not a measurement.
{"formula": "Sr2HgUS5", "space_group": "Cmc2_1", "property": "relaxed structure and formation energy", "method": {"name": "r²SCAN+rVV10", "program": "dft", "known_error": "On compounds of Pa to Cm in our tests, with or without rVV10, it missed over 50 measured formation enthalpies by 0.07 to 0.08 eV per atom and 147 volumes by 2.2% on average. Its competing phases and elements may have used any of our builds. Put on one zero, their energies agreed within 0.13 meV per atom in nine of ten, but about one magnetic run in fifty ended in another state."}, "notes": ["A learned potential took the relaxation's first steps, and DFT finished it. No distortion of lower symmetry was looked for, except any that an order of spins or orbitals brings, so the crystal may be unstable against one.", "The hull is built from a list of measured and predicted phases of these elements, in the same method. Most of those were relaxed by a learned potential and then loosely by DFT, which in a few left the potential's cell as it was.", "In our tests the cohesive energies of Th to Cm missed by up to 1 eV per atom.", "A label such as Sr1 counts that element's sites, in the structure's order.", "Our list of phases has no other structure of this formula, so none was compared.", "A partly filled 5f shell has several states in r²SCAN, and a calculation can end in one that is up to 0.1 eV per atom above the lowest, with another gap and another ranking of the magnetic orders.", "The moments on uranium are the spins alone, without the orbital moment, which opposes the spin and is usually as large or larger. The real moments on uranium, and their order, may be quite different, or they may vanish.", "Uranium has no stable isotope, so this crystal is radioactive.", "The calculation leaves out spin–orbit coupling, which may narrow its gap.", "r²SCAN+rVV10 can choose the wrong magnetic order, or give one to a crystal that really has none."], "caution": "Some of these results are doubtful; see the notes after them.", "structure": {"cell": {"a": 4.08, "b": 17.399, "c": 12.463}, "sites": [["Sr", "4a", 0, 0.1097, 0], ["Sr", "4a", 0, 0.1266, 0.3749], ["Hg", "4a", 0, 0.463, 0.2341], ["U", "4a", 0, 0.208, 0.6722], ["S", "4a", 0, 0.0564, 0.6196], ["S", "4a", 0, 0.2861, 0.0268], ["S", "4a", 0, 0.3028, 0.3194], ["S", "4a", 0, 0.3597, 0.6825], ["S", "4a", 0, 0.4958, 0.9193]], "relaxed_in": "r²SCAN+rVV10", "before_relaxation": {"source": "a calculated one from the Alexandria database", "space_group": "Cmc2_1", "cell": {"a": 4.083, "b": 17.598, "c": 12.634}, "sites": [["Sr", "4a", 0, 0.1081, 0], ["Sr", "4a", 0, 0.127, 0.3718], ["Hg", "4a", 0, 0.4603, 0.2314], ["U", "4a", 0, 0.21, 0.6677], ["S", "4a", 0, 0.0597, 0.6148], ["S", "4a", 0, 0.2842, 0.0248], ["S", "4a", 0, 0.301, 0.3115], ["S", "4a", 0, 0.3602, 0.6793], ["S", "4a", 0, 0.4961, 0.9151]]}}, "values": {"formation_energy_eV_per_atom": -1.755, "energy_above_hull_meV_per_atom": 25, "cohesive_energy_eV_per_atom": 4.65, "band_gap_eV": 0.48, "gap_is_direct": false, "least_direct_gap_eV": 0.62, "density_g_per_cm3": 5.81, "volume_Å3_per_atom": 24.58, "magnetic_order": "ferromagnetic", "kind_of_order_is_decided_in_this_method": false, "net_moment_μB_per_formula_unit": 2.0, "dimensions_of_bonding": 3, "is_polar": true, "nearest_neighbours_Å": {"Hg–S": 2.42, "U–S": 2.64, "Sr–S": 3.0}, "neighbours": {"Sr1": "8 S at 3.02 to 3.40 Å", "Sr2": "8 S at 3.00 to 3.29 Å", "Hg": "5 S (3 at 2.42 to 2.51 and 2 at 2.98 to 3.15 Å)", "U": "6 S at 2.64 to 2.75 Å [US₆ octahedron, angles 83 to 97°]", "S1": "2 Hg at 2.51 Å, 1 U at 2.72 Å and 2 Sr at 3.25 and 3.29 Å", "S2": "2 U at 2.73 Å (97° apart) and 3 Sr (1 at 3.09 and 2 at 3.17 Å)", "S3": "2 U at 2.75 Å, 1 Hg at 2.98 Å and 3 Sr (1 at 3.14 and 2 at 3.40 Å)", "S4": "1 U at 2.64 Å, 4 Sr (2 at 3.10 and 2 at 3.16 Å) and 1 Hg at 3.15 Å", "S5": "1 Hg at 2.42 Å and 4 Sr (2 at 3.00 and 2 at 3.02 Å)"}, "shortest_distances_of_other_pairs_Å": {"Hg–U": 3.69, "Sr–Hg": 3.92, "Sr–U": 3.97}, "lowest_mixture_of_other_formulas": [{"formula": "SrHgS2", "space_group": "Pnnm", "share_of_atoms": 0.444, "formation_energy_eV_per_atom": -1.368, "structure_is_from": "OQMD"}, {"formula": "SrU2S5", "space_group": "P2_1/c", "share_of_atoms": 0.444, "formation_energy_eV_per_atom": -2.016, "structure_is_from": "the Materials Project"}, {"formula": "SrS", "space_group": "Fm-3m", "share_of_atoms": 0.111, "formation_energy_eV_per_atom": -2.489, "structure_is_from": "the Materials Project"}], "energy_above_that_mixture_meV_per_atom": 25}, "notes_on_the_results": {"notes": ["Through its 8 S, Sr1 shares faces with 3 Sr, edges with 3 Sr, 4 Hg and 3 U, and corners with 4 Sr and 3 U. Through its 8 S, Sr2 shares faces with 3 Sr and 1 U, edges with 3 Sr, 2 Hg and 2 U, and corners with 4 Sr, 3 Hg and 2 U. Through its 5 S, Hg shares edges with 6 Sr and 2 U, and corners with 3 Sr, 2 Hg (Hg–S–Hg 109°) and 1 U. Through its 6 S, U shares a face with 1 Sr, edges with 5 Sr, 2 Hg and 2 U, and corners with 5 Sr and 1 Hg.", "The formation energy is relative to fcc Sr (ferromagnetic in r²SCAN+rVV10, unlike the real metal; the moments lower that metal by about 8 meV per Sr atom), solid Hg, α-U and orthorhombic S₈.", "The magnetic order is undecided, since the lowest states are too close to rank with confidence.", "The band gap is indirect, from Γ to the zone-boundary point k = (0.5, 0.5, 0). Both edges of the gap belong to the majority spin. The least direct gap within one spin lies at the zone-boundary point k = (0, 1, 0). r²SCAN puts the filled 5f levels of uranium too high and the empty ones too low, so the real gap may be much wider than r²SCAN's. Here k is in the reciprocal axes of the conventional cell.", "Its bands and formation energy have no values with spin–orbit coupling, since the further runs for that didn't find the crystal's gap again, even without the coupling. Those runs have no gap, with the coupling or without it."]}, "run_times": {"relaxation_and_ground_state": ["The learned potential PET-OMat, first guess at the structure, which DFT may not use (18 atoms): 11 s on 4 vCPUs (AMD EPYC).", "r²SCAN+rVV10 single point (18 atoms, 24 k-points, spin-polarised): 83 s on 4 vCPUs (Intel Xeon).", "r²SCAN+rVV10 single point, 18 runs: from 14 s (18 atoms, 81 k-points, light settings) to 11 min (72 atoms, 48 k-points, spin-polarised) on 16 vCPUs (Intel Xeon), summing to 41 min.", "r²SCAN+rVV10 relaxation (18 atoms, 120 k-points, spin-polarised, 8 steps): 16 min on 16 vCPUs (Intel Xeon).", "r²SCAN+rVV10 relaxation (72 atoms, 12 k-points, spin-polarised, 6 steps): 3.3 h on 32 vCPUs (Intel Xeon).", "r²SCAN+rVV10 relaxation, with its SCF unconverged (72 atoms, 12 k-points, spin-polarised): 24 min on 16 vCPUs (Intel Xeon).", "r²SCAN+rVV10 single point, 3 runs (spin-polarised): from 20 min (36 atoms, 96 k-points) to 84 min (72 atoms, 24 k-points) on 32 vCPUs, summing to 2.6 h.", "r²SCAN+rVV10 single point (36 atoms, 54 k-points, spin-polarised): 16 min on 16 vCPUs (Intel Xeon).", "r²SCAN+rVV10 single point with band energies, 3 runs (18 atoms, spin-polarised): from 35 s (24 k-points, bands at 14 k-points) to 2.8 min (192 k-points, bands at 86 k-points) on 16 vCPUs (Intel Xeon), summing to 5.5 min.", "r²SCAN+rVV10+SOC single point with band energies (18 atoms, 24 k-points, bands at 14 k-points): 76 s on 16 vCPUs (Intel Xeon).", "Together these used 215 vCPU-hours."]}}